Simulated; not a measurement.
{"formula": "K2Ag2GeBr6", "space_group": "C2/m", "property": "band gap", "method": {"name": "HSE06, without phonons or spin–orbit coupling, but for the values that name the coupling", "program": "dft", "known_error": "In our tests on 80 compounds of Cu or Ag, HSE06 missed the measured gap by 0.35 eV on average, and was usually too narrow."}, "notes": ["HSE06's band edges were sought on its k-mesh, at points where the ground state's bands lie at or near their edges, and where its own levels pointed to a narrower gap. So a place that symmetry doesn't fix is usually taken from those bands, and is only rough.", "Coordinates of k are in the reciprocal axes of the conventional cell."], "structure": {"cell": {"a": 14.28, "b": 7.595, "c": 7.309, "beta": 120.18}, "sites": [["K", "4i", 0.2471, 0, 0.6849], ["Ag", "4i", 0.4218, 0, 0.2864], ["Ge", "2a", 0, 0, 0], ["Br", "4i", 0.214, 0, 0.0903], ["Br", "8j", 0.0629, 0.2523, 0.3178]], "relaxed_in": "r²SCAN+rVV10", "starting_structure": "a calculated one from the Alexandria database"}, "values": {"band_gap_eV": 2.69, "gap_type": "indirect", "valence_top_at": "near k = (0, 0.3, 0.5)", "conduction_bottom_at": "zone-boundary point k = (0, 0, 0.5)", "least_direct_gap_eV": 2.77, "least_direct_gap_at": "zone-boundary point k = (0, 0, 0.5)", "band_gap_with_spin_orbit_eV": 2.67}, "ground_state": {"method": "r²SCAN+rVV10", "program": "dft", "energy_above_hull_meV_per_atom": 82, "band_gap_eV": 2.14, "magnetic_order": "none"}, "notes_on_the_results": {"notes": ["At their nearest, the two edges' k-points lie 0.25 Å⁻¹ apart.", "The gap with spin–orbit coupling is HSE06's, less the 0.02 eV that the coupling takes from the gap in r²SCAN on this structure."]}, "run_times": {"this_property": ["HSE06 single point with band energies (11 atoms, 30 k-points, bands at 4 k-points): 22 s on 16 vCPUs (Intel Xeon).", "r²SCAN single point, 2 runs (11 atoms): 12 s (30 k-points) and 23 s (120 k-points) on 4 vCPUs (Intel Xeon).", "r²SCAN single point with band energies (11 atoms, 30 k-points, bands at 82 k-points): 29 s on 16 vCPUs (Intel Xeon).", "r²SCAN single point with band energies (11 atoms, 30 k-points, bands at 15 k-points): 20 s on 4 vCPUs (Intel Xeon).", "r²SCAN+SOC single point with band energies (11 atoms, 30 k-points, with a search for the band edges over many further k-points): 42 s on 16 vCPUs (Intel Xeon).", "Together these used 28 vCPU-minutes.", "Of these, the runs added for a study of the band edges with spin–orbit coupling (methods run: r²SCAN, r²SCAN+SOC) used 23 vCPU-minutes.", "A calculation may also rest on runs that weren't added for it."]}}